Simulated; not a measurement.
{"formula": "ZnNbO3F", "space_group": "C2/m", "property": "orbital make-up of the electronic states", "method": {"name": "r²SCAN, with Löwdin's projections of the states", "program": "our DFT code", "known_error": "In our tests on 61 crystals, our DFT code and VASP agreed within 0.05 eV on a centre and 1 point on a share nine times in ten, but another choice of orbitals often changes a share by 10 to 60% of itself, and typically moves a centre by 0.1 eV, or by 0.3 for an early metal's d and 0.7 for a metal's p."}, "notes": ["Our DFT code projects the states on free atoms' orbitals, made orthogonal by Löwdin's method, and our own script averages over energy, so counts and shares are approximate.", "A shell's centre is the mean energy of the middle 80% of its filled states, over all its element's atoms, and its marks are the means around their 10% and 90% points. Its count includes its share of the bonds, so a formally empty shell has one too.", "What a shell has below the lowest energy that is counted, as in the 2s bands of N, O and F, is left out, so its count can be short.", "In our tests against measurement (in arXiv:1505.05245 and arXiv:2007.11150), r²SCAN put the d states of Zn and Cd 1.6 to 3.2 eV too high.", "Energies are from the valence-band top, and states are counted down to −12 eV, or −17 for Zn 3d. A shell may have gaps between its marks, so its centre is a mean and needn't be a level. Weight in a distant band can pull a mark far out, and the centre too.", "The shares of the highest filled and the lowest empty state are means over any states that are degenerate with them. Those within 0.3 eV can differ, since a flatter band nearby can outweigh that state.", "The rest of the states lies in shells that aren't named, such as most elements' outer s, or in no orbital, as between the atoms. Most metals' empty p shells aren't projected on, so their neighbours' counts and shares take in part of that weight.", "The remaining notes are on the crystal's structure and ground state.", "In a wide-gap oxide of Ti, V, Nb, Ta, Mo or W, the gap in r²SCAN is typically 0 to 15% below the measured edge of absorption, by our tests."], "values": {"filled_shells": {"Zn 3d": {"electrons_per_atom": 9.9, "centre_eV": -3.86, "lower_mark_eV": -5.2, "upper_mark_eV": -1.7}, "Nb 4d": {"electrons_per_atom": 2.5, "centre_eV": -3.42, "lower_mark_eV": -5.4, "upper_mark_eV": -1.4}, "O 2p": {"electrons_per_atom": 4.9, "centre_eV": -2.28, "lower_mark_eV": -4.9, "upper_mark_eV": -0.6}, "F 2p": {"electrons_per_atom": 5.7, "centre_eV": -3.79, "lower_mark_eV": -5.6, "upper_mark_eV": -1.6}}, "shares_within_0.3_eV_of_the_valence_band_top_percent": {"O 2p": 75, "Zn 3d": 18, "F 2p": 3, "Nb 4d": 2, "the rest": 3}, "shares_within_0.3_eV_of_the_conduction_band_bottom_percent": {"Nb 4d": 72, "O 2p": 20, "F 2p": 1, "the rest": 7}, "shares_of_the_highest_filled_state_percent": {"O 2p": 78, "Zn 3d": 18, "F 2p": 1, "Nb 4d": 1, "the rest": 3}, "shares_of_the_lowest_empty_state_percent": {"Nb 4d": 76, "O 2p": 21, "F 2p": 1, "the rest": 3}}, "structure": {"cell": {"a": 13.351, "b": 3.801, "c": 6.634, "beta": 107.28}, "sites": [["Zn", "4i", 0.0891, 0, 0.203], ["Nb", "4i", 0.1824, 0, 0.7856], ["O", "4i", 0.0661, 0, 0.8831], ["O", "4i", 0.1286, 0, 0.5078], ["O", "4i", 0.2748, 0, 0.1481], ["F", "4i", 0.3467, 0, 0.7843]], "relaxed_in": "r²SCAN", "starting_structure": "a calculated one from the Open Quantum Materials Database"}, "ground_state": {"method": "r²SCAN", "program": "our DFT code", "energy_above_hull_meV_per_atom": 21, "magnetic_order": "none"}, "notes_on_the_results": {"notes": ["The remaining notes are on the crystal's structure and ground state.", "The crystal's relaxation began in space group P-1 with 12 atoms in the primitive cell, and ended within 0.03 Å of the higher symmetry of space group C2/m."]}, "run_times": {"this_property": ["Our DFT code, r²SCAN single point with density of states (12 atoms, 112 k-points, 1,215-point k-mesh for the density of states): 29 s on 16 vCPUs (AMD EPYC)."]}}